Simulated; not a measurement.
{"formula": "HfV6Sn4", "space_group": "R-3m", "property": "plasma frequency and Fermi velocity", "method": {"name": "r²SCAN", "program": "The DFT code and BoltzTraP2 26.3.1", "known_error": "In our tests on 28 metals, its plasma frequencies missed the measured ones by 13% in the median and were mostly too high, most of all in the magnets Fe and FeSn, at 1.7 and 2.6 times the measured."}, "notes": ["BoltzTraP2 interpolated the bands from 2257 irreducible k-points. The sums over the Fermi surface are at 300 K, without spin–orbit coupling, averaged over magnetic domains. The plasma frequency is Drude's, unscreened. All electrons are taken to have one mean free path λ, which isn't calculated. Correlations that make electrons heavier are left out.", "These are the figures of the magnetic order that is given, and can change much with that order.", "The remaining notes are on the crystal's structure and ground state.", "r²SCAN can give a metal moments that are too large, or that the real one lacks, and can choose the wrong order."], "caution": "The crystal's structure or ground state is in some doubt; see the notes after the results.", "values": {"plasma_frequency_eV": 2.2, "rms_fermi_velocity_1e5_m_per_s": 2.75, "resistivity_times_mean_free_path_1e-16_ohm_m2": 30.0, "lowest_plasma_frequency_eV": 1.57, "highest_plasma_frequency_eV": 2.45, "resistivity_times_mean_free_path_along_best_axis_1e-16_ohm_m2": 24.7, "resistivity_times_mean_free_path_along_worst_axis_1e-16_ohm_m2": 52.1, "spin_polarisation_of_current_percent": 16}, "structure": {"cell": {"a": 5.494, "c": 21.807}, "sites": [["Hf", "3a", 0, 0, 0], ["V", "18h", 0.1531, 0.8469, 0.4389], ["Sn", "6c", 0, 0, 0.1298], ["Sn", "6c", 0, 0, 0.3296]], "relaxed_in": "r²SCAN", "starting_structure": "a calculated one from the Open Quantum Materials Database"}, "ground_state": {"method": "r²SCAN", "program": "dft", "energy_above_hull_meV_per_atom": 55, "magnetic_order": "ferrimagnetic", "kind_of_order_is_decided_in_this_method": false}, "notes_on_the_results": {"notes": ["The plasma frequency is 2.45 eV in the ab plane and 1.57 along c, with a root mean square of 2.20.", "The resistivity times λ is 24.7 × 10⁻¹⁶ Ω m² in the ab plane and 52.1 along c, with a harmonic mean of 30.0.", "The mean plasma frequency is 1.67 eV for the majority spin and 1.42 eV for the minority spin, which add in squares. In these sums the two spins have 0.26 and 0.16 states per eV and atom, with root-mean-square velocities of 2.69 and 2.85 × 10⁵ m/s. With one relaxation time, the current's spin polarisation is 16%, in favour of the majority spin.", "The remaining notes are on the crystal's structure and ground state.", "The magnetic order is undecided, since the lowest states are too close to rank with confidence.", "In its magnetic order, a distortion strains the crystal by up to 0.4% and shifts atoms by up to 0.03 Å, which is averaged out in the structure that is given."]}, "run_times": {"this_property": ["r²SCAN single point with band energies, 10 runs (11 atoms, 486 k-points, spin-polarised): from 41 s (bands at 115 k-points) to 72 s (bands at 320 k-points) on 16 vCPUs (AMD EPYC), summing to 10 min.", "BoltzTraP2, band interpolation and Boltzmann transport, 4 runs (11 atoms, 14 bands): from 4 s (115 irreducible k-points) to 22 s (2,257 irreducible k-points) on 4 vCPUs (Intel Xeon), summing to 36 s.", "Together these used 2.8 vCPU-hours."]}}